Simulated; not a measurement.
{"material": "amorphous Ti₀.₈La₀.₂O₁.₃₈N₀.₃₅ on 4H-SiC", "family": "amorphous insulators on GaN and silicon carbide", "design": {"channel": "4H-SiC", "host": "Ti", "guest": "La", "share": 0.2, "nitrogen": 0.2}, "what": "one periodic stack of amorphous Ti₀.₈La₀.₂O₁.₃₈N₀.₃₅ and 4H-SiC(0001), with two interfaces", "formula": "La7Ti29C120H24N15O58Si120", "method": "Quenched from the melt with the learned potential PET-MAD, and partly relaxed in r²SCAN with the channel's inner planes held. The barriers use this stack's line-up, HSE06 edges for the channel, and dielectric-dependent PBE0 edges for the vibrating glass. The channel is two mirrored halves, whose backs are capped with hydrogen and face each other across a gap.", "check_against_measurements": {"summary": "Barriers for holes were compared with 18 photoemission values from three groups, mostly of simple oxides on GaN. A change of insulator within one group's values was 0.63 eV off, against 1.03 eV for predicting no change, but among the metal oxides alone it was hardly better than predicting no change. Barriers for electrons failed the same check (1.6 eV off, no better than no change), and oxynitrides, the interface's own dipole and the other properties are unchecked.", "properties": {"barrier for holes": {"bar": "missed, with an error in a change of 0.63 eV, where 0.5 was allowed and predicting no change gives 1.03", "least_change_taken_as_resolved": "0.65 eV"}}, "failed": {"barrier for electrons": "an error in a change of 1.63 eV, against a bar of 0.50 and 1.60 for predicting no change"}}, "known_limit": "Against 12 measured cases on GaN and SiC, ten of this method's conduction edges were within about 0.8 eV, as often high as low. MgO's was about 3 eV too low, and that of an oxide of Al and Ti 1.5 eV too high. So a change in the barrier for electrons between insulators was no better than predicting none.", "caveats": ["By our own rule, a cell is partly crystallised if its cations' strongest Bragg peak is over half a perfect crystal's. Glassy ones have 0.15 to 0.4 of it, and some lie between.", "The hybrid's gaps of these glasses can miss those of real films by about 2 eV either way. Silica's is 9.9 eV against a measured 8.9 (Afanas'ev and Stesmans, 2000), and MgO's barriers on GaN are 2.3 eV for holes and 0.1 for electrons, against a measured 1.2 and 2.8 (Supardan and colleagues, 2019)."], "quench_ps": 13.8, "partly_crystallised": false, "strongest_bragg_peak_of_the_cations": 0.218, "barriers_ev": {"electrons": -0.811, "holes": 1.231}, "r2scan_gap_at_one_k_point_ev": 1.648, "largest_force_left_ev_angstrom": 0.103, "structure_from_learned_potential": {"lattice_angstrom": [[9.228, 5.328, 0.0], [-9.228, 5.328, 0.0], [0.0, 0.0, 43.846]], "sites_fractional": [["Si", 0.9974, 0.5034, 0.6251], ["Si", 0.1641, 0.8318, 0.6238], ["Si", 0.0009, 0.0025, 0.6266], ["Si", 0.1637, 0.3362, 0.6257], ["Si", 0.3323, 0.6717, 0.6254], ["Si", 0.3366, 0.1775, 0.6235], ["Si", 0.4981, 0.5031, 0.6246], ["Si", 0.6613, 0.8383, 0.6263], ["Si", 0.4978, 0.0039, 0.6255], ["Si", 0.6653, 0.3384, 0.6253], ["Si", 0.8312, 0.6691, 0.6243], ["Si", 0.8267, 0.17, 0.6279], ["C", 0.1651, 0.6664, 0.6101], ["C", 0.3311, 0.004, 0.6112], ["C", 0.1652, 0.1701, 0.611], ["C", 0.3311, 0.5034, 0.6113], ["C", 0.4971, 0.8372, 0.6106], ["C", 0.5021, 0.3399, 0.6094], ["C", 0.6646, 0.672, 0.6115], ["C", 0.8325, 0.004, 0.6128], ["C", 0.6638, 0.1702, 0.6112], ["C", 0.8319, 0.5026, 0.6103], ["C", 0.9986, 0.8358, 0.6108], ["C", 0.9956, 0.3344, 0.6121], ["Si", 0.1664, 0.6662, 0.5674], ["Si", 0.3332, 0.0007, 0.5678], ["Si", 0.166, 0.1671, 0.5678], ["Si", 0.3327, 0.5006, 0.5679], ["Si", 0.4996, 0.834, 0.5677], ["Si", 0.5008, 0.3345, 0.5671], ["Si", 0.6662, 0.6678, 0.568], ["Si", 0.8332, 0.0009, 0.5687], ["Si", 0.6664, 0.1672, 0.5681], ["Si", 0.8331, 0.5001, 0.5675], ["Si", 0.9996, 0.8339, 0.5677], ["Si", 0.9987, 0.3331, 0.5684], ["C", 0.1667, 0.5, 0.5534], ["C", 0.3333, 0.8333, 0.5534], ["C", 0.1667, 1.0, 0.5534], ["C", 0.3333, 0.3333, 0.5534], ["C", 0.5, 0.6667, 0.5534], ["C", 0.5, 0.1667, 0.5534], ["C", 0.6667, 0.5, 0.5534], ["C", 0.8333, 0.8333, 0.5534], ["C", 0.6667, 1.0, 0.5534], ["C", 0.8333, 0.3333, 0.5534], ["C", 0.0, 0.6667, 0.5534], ["C", 0.0, 0.1667, 0.5534], ["Si", 0.1667, 0.5, 0.5102], ["Si", 0.3333, 0.8333, 0.5102], ["Si", 0.1667, 1.0, 0.5102], ["Si", 0.3333, 0.3333, 0.5102], ["Si", 0.5, 0.6667, 0.5102], ["Si", 0.5, 0.1667, 0.5102], ["Si", 0.6667, 0.5, 0.5102], ["Si", 0.8333, 0.8333, 0.5102], ["Si", 0.6667, 1.0, 0.5102], ["Si", 0.8333, 0.3333, 0.5102], ["Si", 0.0, 0.6667, 0.5102], ["Si", 0.0, 0.1667, 0.5102], ["C", 0.1667, 0.6667, 0.4958], ["C", 0.3333, 0.0, 0.4958], ["C", 0.1667, 0.1667, 0.4958], ["C", 0.3333, 0.5, 0.4958], ["C", 0.5, 0.8333, 0.4958], ["C", 0.5, 0.3333, 0.4958], ["C", 0.6667, 0.6667, 0.4958], ["C", 0.8333, 0.0, 0.4958], ["C", 0.6667, 0.1667, 0.4958], ["C", 0.8333, 0.5, 0.4958], ["C", 0.0, 0.8333, 0.4958], ["C", 0.0, 0.3333, 0.4958], ["Si", 0.1667, 0.6667, 0.4527], ["Si", 0.3333, 0.0, 0.4527], ["Si", 0.1667, 0.1667, 0.4527], ["Si", 0.3333, 0.5, 0.4527], ["Si", 0.5, 0.8333, 0.4527], ["Si", 0.5, 0.3333, 0.4527], ["Si", 0.6667, 0.6667, 0.4527], ["Si", 0.8333, 0.0, 0.4527], ["Si", 0.6667, 0.1667, 0.4527], ["Si", 0.8333, 0.5, 0.4527], ["Si", 0.0, 0.8333, 0.4527], ["Si", 0.0, 0.3333, 0.4527], ["C", 1.0, 0.5, 0.4385], ["C", 0.1667, 0.8333, 0.4385], ["C", 0.0, 0.0, 0.4385], ["C", 0.1667, 0.3333, 0.4385], ["C", 0.3333, 0.6667, 0.4385], ["C", 0.3333, 0.1667, 0.4385], ["C", 0.5, 0.5, 0.4385], ["C", 0.6667, 0.8333, 0.4385], ["C", 0.5, 1.0, 0.4385], ["C", 0.6667, 0.3333, 0.4385], ["C", 0.8333, 0.6667, 0.4385], ["C", 0.8333, 0.1667, 0.4385], ["Si", 1.0, 0.5, 0.3953], ["Si", 0.1667, 0.8333, 0.3953], ["Si", 0.0, 0.0, 0.3953], ["Si", 0.1667, 0.3333, 0.3953], ["Si", 0.3333, 0.6667, 0.3953], ["Si", 0.3333, 0.1667, 0.3953], ["Si", 0.5, 0.5, 0.3953], ["Si", 0.6667, 0.8333, 0.3953], ["Si", 0.5, 1.0, 0.3953], ["Si", 0.6667, 0.3333, 0.3953], ["Si", 0.8333, 0.6667, 0.3953], ["Si", 0.8333, 0.1667, 0.3953], ["C", 0.1667, 0.6667, 0.3809], ["C", 0.3333, 0.0, 0.3809], ["C", 0.1667, 0.1667, 0.3809], ["C", 0.3333, 0.5, 0.3809], ["C", 0.5, 0.8333, 0.3809], ["C", 0.5, 0.3333, 0.3809], ["C", 0.6667, 0.6667, 0.3809], ["C", 0.8333, 0.0, 0.3809], ["C", 0.6667, 0.1667, 0.3809], ["C", 0.8333, 0.5, 0.3809], ["C", 0.0, 0.8333, 0.3809], ["C", 0.0, 0.3333, 0.3809], ["H", 0.1667, 0.6667, 0.3565], ["H", 0.3333, 0.0, 0.3565], ["H", 0.1667, 0.1667, 0.3565], ["H", 0.3333, 0.5, 0.3565], ["H", 0.5, 0.8333, 0.3565], ["H", 0.5, 0.3333, 0.3565], ["H", 0.6667, 0.6667, 0.3565], ["H", 0.8333, 0.0, 0.3565], ["H", 0.6667, 0.1667, 0.3565], ["H", 0.8333, 0.5, 0.3565], ["H", 0.0, 0.8333, 0.3565], ["H", 0.0, 0.3333, 0.3565], ["Si", 0.999, 0.4977, 0.002], ["Si", 0.1629, 0.829, 0.9994], ["Si", 0.9978, 0.999, 0.9999], ["Si", 0.173, 0.3325, 0.0007], ["Si", 0.3331, 0.6657, 0.9986], ["Si", 0.3288, 0.1614, 0.999], ["Si", 0.499, 0.498, 0.0001], ["Si", 0.6681, 0.833, 0.9978], ["Si", 0.502, 0.0008, 0.9998], ["Si", 0.6663, 0.3311, 0.0008], ["Si", 0.8331, 0.6638, 0.9996], ["Si", 0.8339, 0.1621, 0.9997], ["C", 0.1665, 0.6655, 0.0143], ["C", 0.3317, 0.9965, 0.0133], ["C", 0.1655, 0.1636, 0.0148], ["C", 0.3353, 0.5012, 0.0146], ["C", 0.5013, 0.8325, 0.013], ["C", 0.4972, 0.3297, 0.0137], ["C", 0.6667, 0.6656, 0.0129], ["C", 0.8317, 0.9967, 0.0144], ["C", 0.6685, 0.1657, 0.0147], ["C", 0.8323, 0.4986, 0.0149], ["C", 0.9982, 0.8315, 0.014], ["C", 0.002, 0.3308, 0.0135], ["Si", 0.1671, 0.667, 0.0574], ["Si", 0.3329, 0.9994, 0.057], ["Si", 0.1665, 0.166, 0.0575], ["Si", 0.3339, 0.5005, 0.0574], ["Si", 0.5006, 0.8333, 0.0567], ["Si", 0.499, 0.3324, 0.0572], ["Si", 0.6668, 0.6669, 0.0569], ["Si", 0.8326, 0.9992, 0.0573], ["Si", 0.667, 0.1662, 0.0575], ["Si", 0.8331, 0.5001, 0.0578], ["Si", 0.9997, 0.833, 0.0572], ["Si", 0.0003, 0.3325, 0.0573], ["C", 0.1667, 0.5, 0.0717], ["C", 0.3333, 0.8333, 0.0717], ["C", 0.1667, 1.0, 0.0717], ["C", 0.3333, 0.3333, 0.0717], ["C", 0.5, 0.6667, 0.0717], ["C", 0.5, 0.1667, 0.0717], ["C", 0.6667, 0.5, 0.0717], ["C", 0.8333, 0.8333, 0.0717], ["C", 0.6667, 1.0, 0.0717], ["C", 0.8333, 0.3333, 0.0717], ["C", 0.0, 0.6667, 0.0717], ["C", 0.0, 0.1667, 0.0717], ["Si", 0.1667, 0.5, 0.1149], ["Si", 0.3333, 0.8333, 0.1149], ["Si", 0.1667, 1.0, 0.1149], ["Si", 0.3333, 0.3333, 0.1149], ["Si", 0.5, 0.6667, 0.1149], ["Si", 0.5, 0.1667, 0.1149], ["Si", 0.6667, 0.5, 0.1149], ["Si", 0.8333, 0.8333, 0.1149], ["Si", 0.6667, 1.0, 0.1149], ["Si", 0.8333, 0.3333, 0.1149], ["Si", 0.0, 0.6667, 0.1149], ["Si", 0.0, 0.1667, 0.1149], ["C", 0.1667, 0.6667, 0.1292], ["C", 0.3333, 0.0, 0.1292], ["C", 0.1667, 0.1667, 0.1292], ["C", 0.3333, 0.5, 0.1292], ["C", 0.5, 0.8333, 0.1292], ["C", 0.5, 0.3333, 0.1292], ["C", 0.6667, 0.6667, 0.1292], ["C", 0.8333, 0.0, 0.1292], ["C", 0.6667, 0.1667, 0.1292], ["C", 0.8333, 0.5, 0.1292], ["C", 0.0, 0.8333, 0.1292], ["C", 0.0, 0.3333, 0.1292], ["Si", 0.1667, 0.6667, 0.1723], ["Si", 0.3333, 0.0, 0.1723], ["Si", 0.1667, 0.1667, 0.1723], ["Si", 0.3333, 0.5, 0.1723], ["Si", 0.5, 0.8333, 0.1723], ["Si", 0.5, 0.3333, 0.1723], ["Si", 0.6667, 0.6667, 0.1723], ["Si", 0.8333, 0.0, 0.1723], ["Si", 0.6667, 0.1667, 0.1723], ["Si", 0.8333, 0.5, 0.1723], ["Si", 0.0, 0.8333, 0.1723], ["Si", 0.0, 0.3333, 0.1723], ["C", 1.0, 0.5, 0.1865], ["C", 0.1667, 0.8333, 0.1865], ["C", 0.0, 0.0, 0.1865], ["C", 0.1667, 0.3333, 0.1865], ["C", 0.3333, 0.6667, 0.1865], ["C", 0.3333, 0.1667, 0.1865], ["C", 0.5, 0.5, 0.1865], ["C", 0.6667, 0.8333, 0.1865], ["C", 0.5, 1.0, 0.1865], ["C", 0.6667, 0.3333, 0.1865], ["C", 0.8333, 0.6667, 0.1865], ["C", 0.8333, 0.1667, 0.1865], ["Si", 1.0, 0.5, 0.2297], ["Si", 0.1667, 0.8333, 0.2297], ["Si", 0.0, 0.0, 0.2297], ["Si", 0.1667, 0.3333, 0.2297], ["Si", 0.3333, 0.6667, 0.2297], ["Si", 0.3333, 0.1667, 0.2297], ["Si", 0.5, 0.5, 0.2297], ["Si", 0.6667, 0.8333, 0.2297], ["Si", 0.5, 1.0, 0.2297], ["Si", 0.6667, 0.3333, 0.2297], ["Si", 0.8333, 0.6667, 0.2297], ["Si", 0.8333, 0.1667, 0.2297], ["C", 0.1667, 0.6667, 0.2441], ["C", 0.3333, 0.0, 0.2441], ["C", 0.1667, 0.1667, 0.2441], ["C", 0.3333, 0.5, 0.2441], ["C", 0.5, 0.8333, 0.2441], ["C", 0.5, 0.3333, 0.2441], ["C", 0.6667, 0.6667, 0.2441], ["C", 0.8333, 0.0, 0.2441], ["C", 0.6667, 0.1667, 0.2441], ["C", 0.8333, 0.5, 0.2441], ["C", 0.0, 0.8333, 0.2441], ["C", 0.0, 0.3333, 0.2441], ["H", 0.1667, 0.6667, 0.2685], ["H", 0.3333, 0.0, 0.2685], ["H", 0.1667, 0.1667, 0.2685], ["H", 0.3333, 0.5, 0.2685], ["H", 0.5, 0.8333, 0.2685], ["H", 0.5, 0.3333, 0.2685], ["H", 0.6667, 0.6667, 0.2685], ["H", 0.8333, 0.0, 0.2685], ["H", 0.6667, 0.1667, 0.2685], ["H", 0.8333, 0.5, 0.2685], ["H", 0.0, 0.8333, 0.2685], ["H", 0.0, 0.3333, 0.2685], ["Ti", 0.1733, 0.3588, 0.7043], ["O", 0.824, 0.3216, 0.9121], ["O", 0.5126, 0.0158, 0.9624], ["N", 0.2425, 0.4401, 0.776], ["N", 0.5954, 0.4342, 0.8526], ["N", 0.3067, 0.1529, 0.9594], ["N", 0.6662, 0.3463, 0.6651], ["Ti", 0.7195, 0.9561, 0.8048], ["Ti", 0.644, 0.1873, 0.6929], ["Ti", 0.7302, 0.4051, 0.8327], ["Ti", 0.3037, 0.4619, 0.8674], ["N", 0.3334, 0.1115, 0.854], ["O", 0.0289, 0.2081, 0.7208], ["O", 0.8362, 0.6513, 0.9616], ["N", 0.9955, 0.6657, 0.7112], ["N", 0.612, 0.1945, 0.8541], ["O", 0.1603, 0.3383, 0.6628], ["O", 0.8297, 0.1084, 0.8448], ["O", 0.6895, 0.3295, 0.7928], ["Ti", 0.1011, 0.7108, 0.816], ["O", 0.1989, 0.3385, 0.9637], ["O", 0.8671, 0.085, 0.7854], ["O", 0.0111, 0.0006, 0.6639], ["N", 0.1712, 0.5302, 0.7183], ["La", 0.3612, 0.9455, 0.7631], ["O", 0.4818, 0.1779, 0.7103], ["O", 0.9934, 0.4997, 0.9642], ["La", 0.0623, 0.3616, 0.9256], ["O", 0.6427, 0.8456, 0.6634], ["N", 0.1415, 0.8183, 0.9593], ["O", 0.1164, 0.6193, 0.9118], ["O", 0.0514, 0.0001, 0.8416], ["O", 0.6323, 0.7808, 0.7797], ["O", 0.8266, 0.657, 0.6614], ["O", 0.2804, 0.9094, 0.8138], ["O", 0.5138, 0.5135, 0.7691], ["O", 0.1254, 0.7614, 0.8613], ["Ti", 0.6887, 0.1857, 0.9419], ["Ti", 0.1507, 0.6569, 0.6903], ["La", 0.8433, 0.0035, 0.701], ["O", 0.5628, 0.9973, 0.8052], ["O", 0.6192, 0.0646, 0.9077], ["Ti", 0.986, 0.7603, 0.7449], ["O", 0.5581, 0.7329, 0.7178], ["La", 0.2211, 0.0095, 0.693], ["O", 0.7728, 0.3436, 0.7196], ["O", 0.278, 0.9714, 0.9073], ["O", 0.8418, 0.8161, 0.7338], ["O", 0.967, 0.4253, 0.7709], ["Ti", 0.5014, 0.2682, 0.8743], ["Ti", 0.1557, 0.9439, 0.8746], ["O", 0.8165, 0.5971, 0.764], ["Ti", 0.8874, 0.9813, 0.8715], ["Ti", 0.1681, 0.5609, 0.7603], ["O", 0.4582, 0.6224, 0.8929], ["Ti", 0.7705, 0.1875, 0.8792], ["O", 0.4989, 0.0054, 0.6631], ["O", 0.2657, 0.3396, 0.9038], ["N", 0.9063, 0.1236, 0.8997], ["O", 0.5137, 0.3441, 0.9138], ["Ti", 0.8426, 0.9891, 0.9357], ["O", 0.4952, 0.4906, 0.962], ["N", 0.8301, 0.15, 0.9598], ["La", 0.3864, 0.8324, 0.9233], ["O", 0.1475, 0.9449, 0.7422], ["Ti", 0.997, 0.5711, 0.8753], ["O", 0.7351, 0.8428, 0.8977], ["Ti", 0.3598, 0.3256, 0.9391], ["O", 0.6687, 0.3256, 0.9637], ["N", 0.9928, 0.9993, 0.9605], ["O", 0.3533, 0.2032, 0.6605], ["O", 0.3548, 0.7218, 0.7718], ["O", 0.8824, 0.382, 0.8556], ["Ti", 0.3393, 0.3461, 0.7613], ["O", 0.9979, 0.5178, 0.6629], ["O", 0.6801, 0.8359, 0.9598], ["O", 0.8062, 0.1683, 0.6652], ["O", 0.3287, 0.6677, 0.9618], ["O", 0.1642, 0.8178, 0.6607], ["Ti", 0.1466, 0.9846, 0.9384], ["N", 0.0231, 0.9474, 0.9015], ["Ti", 0.2271, 0.144, 0.8251], ["Ti", 0.6551, 0.6737, 0.7413], ["O", 0.1097, 0.7206, 0.772], ["O", 0.6195, 0.0095, 0.713], ["O", 0.7289, 0.8474, 0.8398], ["O", 0.4672, 0.8734, 0.8638], ["O", 0.3336, 0.6873, 0.6632], ["Ti", 0.4898, 0.8404, 0.6918], ["O", 0.8829, 0.6057, 0.9015], ["O", 0.3223, 0.8311, 0.7104], ["O", 0.1461, 0.4706, 0.8719], ["O", 0.2221, 0.3037, 0.838], ["N", 0.3333, 0.3315, 0.7181], ["Ti", 0.4362, 0.6237, 0.7911], ["O", 0.9063, 0.5981, 0.8313], ["N", 0.4292, 0.6114, 0.8338], ["O", 0.3005, 0.1854, 0.7853], ["La", 0.6685, 0.6091, 0.9193], ["Ti", 0.4587, 0.0067, 0.8383], ["Ti", 0.8111, 0.5234, 0.6893], ["O", 0.1447, 0.5779, 0.8173], ["Ti", 0.4849, 0.3605, 0.6899], ["O", 0.6551, 0.5196, 0.7119], ["Ti", 0.9978, 0.644, 0.9403], ["Ti", 0.5502, 0.7537, 0.8609], ["O", 0.4922, 0.4913, 0.6618], ["Ti", 0.8011, 0.4213, 0.7599], ["La", 0.0107, 0.3103, 0.8149]]}, "structure_after_r2scan": {"lattice_angstrom": [[9.228, 5.328, 0.0], [-9.228, 5.328, 0.0], [0.0, 0.0, 43.846]], "sites_fractional": [["Si", 0.9988, 0.5024, 0.625], ["Si", 0.1652, 0.8305, 0.6239], ["Si", 0.0025, 0.0013, 0.6264], ["Si", 0.165, 0.3351, 0.6254], ["Si", 0.3334, 0.6701, 0.625], ["Si", 0.3375, 0.176, 0.6235], ["Si", 0.499, 0.5016, 0.6246], ["Si", 0.6627, 0.8367, 0.6257], ["Si", 0.4987, 0.0021, 0.6252], ["Si", 0.6666, 0.3371, 0.6253], ["Si", 0.8323, 0.668, 0.6243], ["Si", 0.8282, 0.1686, 0.6278], ["C", 0.1662, 0.6657, 0.61], ["C", 0.332, 0.0029, 0.6113], ["C", 0.1664, 0.1692, 0.611], ["C", 0.3324, 0.5023, 0.6112], ["C", 0.4982, 0.836, 0.6104], ["C", 0.5029, 0.3386, 0.6095], ["C", 0.6656, 0.6704, 0.6115], ["C", 0.8339, 0.0029, 0.6128], ["C", 0.6648, 0.1688, 0.6113], ["C", 0.8331, 0.5017, 0.6104], ["C", 0.9996, 0.8344, 0.6108], ["C", 0.9968, 0.3337, 0.6121], ["Si", 0.1665, 0.666, 0.5674], ["Si", 0.3332, 0.0005, 0.5678], ["Si", 0.1662, 0.1669, 0.5678], ["Si", 0.333, 0.5004, 0.5679], ["Si", 0.4996, 0.8338, 0.5676], ["Si", 0.5009, 0.3343, 0.5671], ["Si", 0.6664, 0.6674, 0.5679], ["Si", 0.8336, 0.0007, 0.5686], ["Si", 0.6665, 0.167, 0.568], ["Si", 0.8332, 0.4998, 0.5675], ["Si", 0.9998, 0.8335, 0.5677], ["Si", 0.9989, 0.3329, 0.5683], ["C", 0.1667, 0.5, 0.5534], ["C", 0.3333, 0.8333, 0.5534], ["C", 0.1667, 1.0, 0.5534], ["C", 0.3333, 0.3333, 0.5534], ["C", 0.5, 0.6667, 0.5534], ["C", 0.5, 0.1667, 0.5534], ["C", 0.6667, 0.5, 0.5534], ["C", 0.8333, 0.8333, 0.5534], ["C", 0.6667, 1.0, 0.5534], ["C", 0.8333, 0.3333, 0.5534], ["C", 0.0, 0.6667, 0.5534], ["C", 0.0, 0.1667, 0.5534], ["Si", 0.1667, 0.5, 0.5102], ["Si", 0.3333, 0.8333, 0.5102], ["Si", 0.1667, 1.0, 0.5102], ["Si", 0.3333, 0.3333, 0.5102], ["Si", 0.5, 0.6667, 0.5102], ["Si", 0.5, 0.1667, 0.5102], ["Si", 0.6667, 0.5, 0.5102], ["Si", 0.8333, 0.8333, 0.5102], ["Si", 0.6667, 1.0, 0.5102], ["Si", 0.8333, 0.3333, 0.5102], ["Si", 0.0, 0.6667, 0.5102], ["Si", 0.0, 0.1667, 0.5102], ["C", 0.1667, 0.6667, 0.4958], ["C", 0.3333, 0.0, 0.4958], ["C", 0.1667, 0.1667, 0.4958], ["C", 0.3333, 0.5, 0.4958], ["C", 0.5, 0.8333, 0.4958], ["C", 0.5, 0.3333, 0.4958], ["C", 0.6667, 0.6667, 0.4958], ["C", 0.8333, 0.0, 0.4958], ["C", 0.6667, 0.1667, 0.4958], ["C", 0.8333, 0.5, 0.4958], ["C", 0.0, 0.8333, 0.4958], ["C", 0.0, 0.3333, 0.4958], ["Si", 0.1667, 0.6667, 0.4527], ["Si", 0.3333, 0.0, 0.4527], ["Si", 0.1667, 0.1667, 0.4527], ["Si", 0.3333, 0.5, 0.4527], ["Si", 0.5, 0.8333, 0.4527], ["Si", 0.5, 0.3333, 0.4527], ["Si", 0.6667, 0.6667, 0.4527], ["Si", 0.8333, 0.0, 0.4527], ["Si", 0.6667, 0.1667, 0.4527], ["Si", 0.8333, 0.5, 0.4527], ["Si", 0.0, 0.8333, 0.4527], ["Si", 0.0, 0.3333, 0.4527], ["C", 1.0, 0.5, 0.4385], ["C", 0.1667, 0.8333, 0.4385], ["C", 0.0, 0.0, 0.4385], ["C", 0.1667, 0.3333, 0.4385], ["C", 0.3333, 0.6667, 0.4385], ["C", 0.3333, 0.1667, 0.4385], ["C", 0.5, 0.5, 0.4385], ["C", 0.6667, 0.8333, 0.4385], ["C", 0.5, 1.0, 0.4385], ["C", 0.6667, 0.3333, 0.4385], ["C", 0.8333, 0.6667, 0.4385], ["C", 0.8333, 0.1667, 0.4385], ["Si", 1.0, 0.5, 0.3953], ["Si", 0.1667, 0.8333, 0.3953], ["Si", 0.0, 0.0, 0.3953], ["Si", 0.1667, 0.3333, 0.3953], ["Si", 0.3333, 0.6667, 0.3953], ["Si", 0.3333, 0.1667, 0.3953], ["Si", 0.5, 0.5, 0.3953], ["Si", 0.6667, 0.8333, 0.3953], ["Si", 0.5, 1.0, 0.3953], ["Si", 0.6667, 0.3333, 0.3953], ["Si", 0.8333, 0.6667, 0.3953], ["Si", 0.8333, 0.1667, 0.3953], ["C", 0.1667, 0.6667, 0.3809], ["C", 0.3333, 0.0, 0.3809], ["C", 0.1667, 0.1667, 0.3809], ["C", 0.3333, 0.5, 0.3809], ["C", 0.5, 0.8333, 0.3809], ["C", 0.5, 0.3333, 0.3809], ["C", 0.6667, 0.6667, 0.3809], ["C", 0.8333, 0.0, 0.3809], ["C", 0.6667, 0.1667, 0.3809], ["C", 0.8333, 0.5, 0.3809], ["C", 0.0, 0.8333, 0.3809], ["C", 0.0, 0.3333, 0.3809], ["H", 0.1667, 0.6667, 0.3565], ["H", 0.3333, 0.0, 0.3565], ["H", 0.1667, 0.1667, 0.3565], ["H", 0.3333, 0.5, 0.3565], ["H", 0.5, 0.8333, 0.3565], ["H", 0.5, 0.3333, 0.3565], ["H", 0.6667, 0.6667, 0.3565], ["H", 0.8333, 0.0, 0.3565], ["H", 0.6667, 0.1667, 0.3565], ["H", 0.8333, 0.5, 0.3565], ["H", 0.0, 0.8333, 0.3565], ["H", 0.0, 0.3333, 0.3565], ["Si", 0.9998, 0.4972, 0.0019], ["Si", 0.1636, 0.8286, 0.9994], ["Si", 0.9983, 0.9978, 0.9996], ["Si", 0.1737, 0.3322, 0.0007], ["Si", 0.334, 0.665, 0.9988], ["Si", 0.3292, 0.161, 0.9991], ["Si", 0.5, 0.4976, 0.0002], ["Si", 0.6681, 0.8319, 0.998], ["Si", 0.5021, 0.9995, 0.9998], ["Si", 0.667, 0.33, 0.0007], ["Si", 0.8342, 0.6626, 0.9997], ["Si", 0.8348, 0.1618, 1.0], ["C", 0.1671, 0.6648, 0.0143], ["C", 0.3325, 0.9962, 0.0133], ["C", 0.1657, 0.163, 0.0147], ["C", 0.3362, 0.5006, 0.0146], ["C", 0.5016, 0.8319, 0.0132], ["C", 0.4983, 0.3295, 0.0137], ["C", 0.6676, 0.6648, 0.0129], ["C", 0.8324, 0.996, 0.0144], ["C", 0.6686, 0.1646, 0.0148], ["C", 0.8329, 0.4974, 0.0149], ["C", 0.9989, 0.8309, 0.0139], ["C", 0.0029, 0.3307, 0.0136], ["Si", 0.1671, 0.6669, 0.0573], ["Si", 0.3328, 0.9992, 0.057], ["Si", 0.1664, 0.1657, 0.0574], ["Si", 0.334, 0.5004, 0.0574], ["Si", 0.5006, 0.8331, 0.0567], ["Si", 0.4991, 0.3322, 0.0571], ["Si", 0.6668, 0.6666, 0.0569], ["Si", 0.8328, 0.999, 0.0573], ["Si", 0.6671, 0.166, 0.0575], ["Si", 0.833, 0.4997, 0.0577], ["Si", 0.9997, 0.8329, 0.0571], ["Si", 0.0005, 0.3325, 0.0573], ["C", 0.1667, 0.5, 0.0717], ["C", 0.3333, 0.8333, 0.0717], ["C", 0.1667, 1.0, 0.0717], ["C", 0.3333, 0.3333, 0.0717], ["C", 0.5, 0.6667, 0.0717], ["C", 0.5, 0.1667, 0.0717], ["C", 0.6667, 0.5, 0.0717], ["C", 0.8333, 0.8333, 0.0717], ["C", 0.6667, 1.0, 0.0717], ["C", 0.8333, 0.3333, 0.0717], ["C", 0.0, 0.6667, 0.0717], ["C", 0.0, 0.1667, 0.0717], ["Si", 0.1667, 0.5, 0.1149], ["Si", 0.3333, 0.8333, 0.1149], ["Si", 0.1667, 1.0, 0.1149], ["Si", 0.3333, 0.3333, 0.1149], ["Si", 0.5, 0.6667, 0.1149], ["Si", 0.5, 0.1667, 0.1149], ["Si", 0.6667, 0.5, 0.1149], ["Si", 0.8333, 0.8333, 0.1149], ["Si", 0.6667, 1.0, 0.1149], ["Si", 0.8333, 0.3333, 0.1149], ["Si", 0.0, 0.6667, 0.1149], ["Si", 0.0, 0.1667, 0.1149], ["C", 0.1667, 0.6667, 0.1292], ["C", 0.3333, 0.0, 0.1292], ["C", 0.1667, 0.1667, 0.1292], ["C", 0.3333, 0.5, 0.1292], ["C", 0.5, 0.8333, 0.1292], ["C", 0.5, 0.3333, 0.1292], ["C", 0.6667, 0.6667, 0.1292], ["C", 0.8333, 0.0, 0.1292], ["C", 0.6667, 0.1667, 0.1292], ["C", 0.8333, 0.5, 0.1292], ["C", 0.0, 0.8333, 0.1292], ["C", 0.0, 0.3333, 0.1292], ["Si", 0.1667, 0.6667, 0.1723], ["Si", 0.3333, 0.0, 0.1723], ["Si", 0.1667, 0.1667, 0.1723], ["Si", 0.3333, 0.5, 0.1723], ["Si", 0.5, 0.8333, 0.1723], ["Si", 0.5, 0.3333, 0.1723], ["Si", 0.6667, 0.6667, 0.1723], ["Si", 0.8333, 0.0, 0.1723], ["Si", 0.6667, 0.1667, 0.1723], ["Si", 0.8333, 0.5, 0.1723], ["Si", 0.0, 0.8333, 0.1723], ["Si", 0.0, 0.3333, 0.1723], ["C", 1.0, 0.5, 0.1865], ["C", 0.1667, 0.8333, 0.1865], ["C", 0.0, 0.0, 0.1865], ["C", 0.1667, 0.3333, 0.1865], ["C", 0.3333, 0.6667, 0.1865], ["C", 0.3333, 0.1667, 0.1865], ["C", 0.5, 0.5, 0.1865], ["C", 0.6667, 0.8333, 0.1865], ["C", 0.5, 1.0, 0.1865], ["C", 0.6667, 0.3333, 0.1865], ["C", 0.8333, 0.6667, 0.1865], ["C", 0.8333, 0.1667, 0.1865], ["Si", 1.0, 0.5, 0.2297], ["Si", 0.1667, 0.8333, 0.2297], ["Si", 0.0, 0.0, 0.2297], ["Si", 0.1667, 0.3333, 0.2297], ["Si", 0.3333, 0.6667, 0.2297], ["Si", 0.3333, 0.1667, 0.2297], ["Si", 0.5, 0.5, 0.2297], ["Si", 0.6667, 0.8333, 0.2297], ["Si", 0.5, 1.0, 0.2297], ["Si", 0.6667, 0.3333, 0.2297], ["Si", 0.8333, 0.6667, 0.2297], ["Si", 0.8333, 0.1667, 0.2297], ["C", 0.1667, 0.6667, 0.2441], ["C", 0.3333, 0.0, 0.2441], ["C", 0.1667, 0.1667, 0.2441], ["C", 0.3333, 0.5, 0.2441], ["C", 0.5, 0.8333, 0.2441], ["C", 0.5, 0.3333, 0.2441], ["C", 0.6667, 0.6667, 0.2441], ["C", 0.8333, 0.0, 0.2441], ["C", 0.6667, 0.1667, 0.2441], ["C", 0.8333, 0.5, 0.2441], ["C", 0.0, 0.8333, 0.2441], ["C", 0.0, 0.3333, 0.2441], ["H", 0.1667, 0.6667, 0.2685], ["H", 0.3333, 0.0, 0.2685], ["H", 0.1667, 0.1667, 0.2685], ["H", 0.3333, 0.5, 0.2685], ["H", 0.5, 0.8333, 0.2685], ["H", 0.5, 0.3333, 0.2685], ["H", 0.6667, 0.6667, 0.2685], ["H", 0.8333, 0.0, 0.2685], ["H", 0.6667, 0.1667, 0.2685], ["H", 0.8333, 0.5, 0.2685], ["H", 0.0, 0.8333, 0.2685], ["H", 0.0, 0.3333, 0.2685], ["Ti", 0.1787, 0.3537, 0.7037], ["O", 0.8237, 0.3157, 0.9123], ["O", 0.5138, 0.0128, 0.9624], ["N", 0.2518, 0.4352, 0.7758], ["N", 0.6074, 0.4321, 0.8529], ["N", 0.3084, 0.1527, 0.9593], ["N", 0.6696, 0.3452, 0.6653], ["Ti", 0.7355, 0.9532, 0.8054], ["Ti", 0.6503, 0.1876, 0.6932], ["Ti", 0.7409, 0.4011, 0.8329], ["Ti", 0.3111, 0.461, 0.8675], ["N", 0.346, 0.1119, 0.8527], ["O", 0.0343, 0.2004, 0.7197], ["O", 0.8405, 0.6501, 0.9617], ["N", 0.0023, 0.6627, 0.7112], ["N", 0.6221, 0.1908, 0.855], ["O", 0.1644, 0.3374, 0.6625], ["O", 0.8366, 0.1029, 0.8451], ["O", 0.6999, 0.3236, 0.7933], ["Ti", 0.1172, 0.709, 0.8155], ["O", 0.2006, 0.3373, 0.9637], ["O", 0.8869, 0.0811, 0.7869], ["O", 0.0139, 0.9989, 0.6638], ["N", 0.177, 0.5256, 0.7179], ["La", 0.3742, 0.9413, 0.7615], ["O", 0.487, 0.1735, 0.7107], ["O", 0.9963, 0.4991, 0.964], ["La", 0.0666, 0.3628, 0.9257], ["O", 0.6447, 0.8436, 0.6629], ["N", 0.1452, 0.8192, 0.9591], ["O", 0.1227, 0.6193, 0.912], ["O", 0.0641, 0.9996, 0.8411], ["O", 0.6444, 0.7776, 0.7801], ["O", 0.8292, 0.6563, 0.6616], ["O", 0.2962, 0.9042, 0.8132], ["O", 0.5239, 0.5111, 0.7685], ["O", 0.1351, 0.7612, 0.8612], ["Ti", 0.6912, 0.1827, 0.9421], ["Ti", 0.1558, 0.6521, 0.6899], ["La", 0.8451, 0.997, 0.7002], ["O", 0.5804, 0.9966, 0.8044], ["O", 0.63, 0.0549, 0.9086], ["Ti", 0.9956, 0.757, 0.745], ["O", 0.5704, 0.7358, 0.7178], ["La", 0.2255, 0.0075, 0.6929], ["O", 0.7792, 0.3411, 0.7196], ["O", 0.2912, 0.9754, 0.9073], ["O", 0.8521, 0.8131, 0.7336], ["O", 0.9772, 0.4196, 0.7709], ["Ti", 0.5106, 0.2662, 0.8742], ["Ti", 0.1727, 0.9461, 0.8741], ["O", 0.8308, 0.5922, 0.7646], ["Ti", 0.8998, 0.9781, 0.8724], ["Ti", 0.1781, 0.5553, 0.7597], ["O", 0.4684, 0.6214, 0.893], ["Ti", 0.7775, 0.1816, 0.8796], ["O", 0.5001, 0.0006, 0.6631], ["O", 0.2697, 0.3387, 0.9038], ["N", 0.9154, 0.1221, 0.8999], ["O", 0.5159, 0.3429, 0.9137], ["Ti", 0.8436, 0.9898, 0.9364], ["O", 0.498, 0.49, 0.962], ["N", 0.8333, 0.1505, 0.9602], ["La", 0.3937, 0.8296, 0.9235], ["O", 0.1596, 0.9407, 0.7427], ["Ti", 0.005, 0.5711, 0.8748], ["O", 0.7493, 0.8424, 0.899], ["Ti", 0.3625, 0.3261, 0.9392], ["O", 0.6707, 0.3229, 0.9636], ["N", 0.9939, 0.996, 0.9599], ["O", 0.3572, 0.2006, 0.6606], ["O", 0.367, 0.7161, 0.7707], ["O", 0.8909, 0.3775, 0.8564], ["Ti", 0.3494, 0.3435, 0.7609], ["O", 0.9995, 0.5157, 0.6629], ["O", 0.6805, 0.8356, 0.9601], ["O", 0.8081, 0.1656, 0.6652], ["O", 0.3325, 0.6667, 0.9619], ["O", 0.1678, 0.8166, 0.6609], ["Ti", 0.153, 0.9847, 0.938], ["N", 0.0384, 0.9494, 0.9004], ["Ti", 0.2374, 0.1455, 0.8248], ["Ti", 0.6631, 0.6726, 0.7407], ["O", 0.121, 0.7146, 0.7718], ["O", 0.6238, 0.0082, 0.713], ["O", 0.7405, 0.8419, 0.8406], ["O", 0.478, 0.8713, 0.8629], ["O", 0.335, 0.6846, 0.6628], ["Ti", 0.4948, 0.8426, 0.6905], ["O", 0.8893, 0.604, 0.9013], ["O", 0.3264, 0.8248, 0.7103], ["O", 0.1557, 0.4739, 0.872], ["O", 0.2315, 0.3054, 0.8381], ["N", 0.3395, 0.3287, 0.7179], ["Ti", 0.448, 0.6207, 0.7906], ["O", 0.921, 0.592, 0.8316], ["N", 0.4403, 0.6085, 0.8338], ["O", 0.3127, 0.1842, 0.7854], ["La", 0.6746, 0.6055, 0.9199], ["Ti", 0.4742, 0.0045, 0.837], ["Ti", 0.8179, 0.5242, 0.6889], ["O", 0.162, 0.5773, 0.817], ["Ti", 0.4912, 0.3603, 0.6894], ["O", 0.6606, 0.5166, 0.712], ["Ti", 0.0033, 0.6444, 0.9401], ["Ti", 0.5598, 0.7498, 0.8608], ["O", 0.4947, 0.4896, 0.6619], ["Ti", 0.8109, 0.4159, 0.7602], ["La", 0.0192, 0.3086, 0.8154]]}, "definitions": "The barrier for holes is the channel's valence edge less the insulator's, and that for electrons is the insulator's conduction edge less the channel's. By our own rule, the glass's valence edge passes over one filled level for every 20 anions, which in oxides usually puts it 0.2 to 0.7 eV under the highest, and with nitrogen can put it further. Its conduction edge passes over up to as many empty levels that are spread over fewer than ten atoms.", "run_times": ["r²SCAN and HSE06 on the channel's crystal (8 atoms): 8 s on 16 vCPUs (Intel Xeon).", "melt, quench and vibrations of the glass with PET-MAD, 6 runs (109 atoms): 1,960 to 2,066 s each on 4 vCPUs (AMD EPYC).", "r²SCAN relaxation of the glass in the DFT code, 6 runs (109 atoms): 260 to 819 s each on 16 vCPUs (AMD EPYC, Intel Xeon).", "levels of the glass in the DFT code, once with HSE06 and twice with dielectric-dependent PBE0, 6 runs (109 atoms): 395 to 1,138 s each on 16 vCPUs (AMD EPYC, Intel Xeon).", "melt and quench of the insulator on the channel with PET-MAD, 10 runs (277 atoms): 1,145 to 2,406 s each on 16 vCPUs (AMD EPYC).", "r²SCAN relaxation of the stack in the DFT code, 10 runs (373 atoms): 278 to 535 s each on 16 vCPUs (AMD EPYC, Intel Xeon)."]}